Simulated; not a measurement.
{"formula": "Ca2PtSi2", "space_group": "C2/m", "property": "relaxed structure and formation energy", "method": {"name": "r²SCAN", "program": "dft", "known_error": "On alloys and other crystals with few anions or none in our tests, it missed measured formation enthalpies by 0.05 eV per atom and volumes by 1.5% on average. Its competing phases and elements may have used any of our builds. Put on one zero, their energies agreed within 0.13 meV per atom in nine of ten, but about one magnetic run in fifty ended in another state."}, "notes": ["A learned potential took the relaxation's first steps, and DFT finished it. No distortion of lower symmetry was looked for, except any that an order of spins or orbitals brings, so the crystal may be unstable against one.", "The values with spin–orbit coupling rest on a further run, with no atom moved. All the others leave it out.", "The hull is built from a list of measured and predicted phases of these elements, in the same method. Most of those were relaxed by a learned potential and then loosely by DFT, which in a few left the potential's cell as it was.", "In our tests the cohesive energies of 22 transition metals missed by 0.4 eV per atom on average, and a compound carries its elements' errors in proportion.", "The states at the Fermi level are averaged over about 0.1 eV.", "A label such as Ca1 counts that element's sites, in the structure's order.", "The formation energy is relative to fcc Ca, fcc Pt and diamond Si."], "structure": {"cell": {"a": 11.377, "b": 4.312, "c": 8.922, "beta": 107.79}, "sites": [["Ca", "4i", 0.1064, 0, 0.3934], ["Ca", "4i", 0.1403, 0, 0.9984], ["Pt", "4i", 0.2337, 0, 0.7352], ["Si", "4i", 0.3721, 0, 0.2857], ["Si", "4i", 0.4601, 0, 0.8487]], "relaxed_in": "r²SCAN", "before_relaxation": {"source": "a calculated one from the Alexandria database", "space_group": "C2/m", "cell": {"a": 11.36, "b": 4.336, "c": 8.991, "beta": 107.94}, "sites": [["Ca", "4i", 0.1055, 0, 0.3914], ["Ca", "4i", 0.1409, 0, 0.9999], ["Pt", "4i", 0.2323, 0, 0.7337], ["Si", "4i", 0.3748, 0, 0.2881], ["Si", "4i", 0.4609, 0, 0.8493]]}}, "values": {"formation_energy_eV_per_atom": -0.787, "energy_above_hull_meV_per_atom": 100, "cohesive_energy_eV_per_atom": 4.62, "band_gap_eV": 0.0, "states_at_fermi_level_per_eV_per_atom": 0.39, "unenhanced_sommerfeld_coefficient_mJ_per_K2_per_mol_of_atoms": 0.92, "density_g_per_cm3": 5.28, "volume_Å3_per_atom": 20.84, "magnetic_order": "none", "formation_energy_with_spin_orbit_eV_per_atom": -0.777, "band_gap_with_spin_orbit_eV": 0.0, "states_at_fermi_level_with_spin_orbit_per_eV_per_atom": 0.4, "dimensions_of_bonding": 3, "is_polar": false, "nearest_neighbours_Å": {"Pt–Si": 2.45, "Ca–Pt": 2.86}, "neighbours": {"Ca1": "3 Pt (1 at 2.95 and 2 at 3.25 Å), 7 Si at 2.98 to 3.53 Å and 1 Ca at 3.51 Å", "Ca2": "3 Pt (1 at 2.86 and 2 at 3.21 Å), 7 Si at 2.96 to 3.30 Å and 3 Ca (1 at 3.20 and 2 at 3.29 Å)", "Pt": "3 Si (2 at 2.45 and 1 at 2.46 Å) and 6 Ca at 2.86 to 3.25 Å", "Si1": "2 Pt at 2.45 Å, 1 Si at 2.55 Å and 8 Ca at 3.07 to 3.53 Å", "Si2": "1 Pt at 2.46 Å, 2 Si at 2.55 and 2.57 Å and 6 Ca (2 at 2.96, 2 at 2.98 and 2 at 2.99 Å)"}, "lowest_mixture_of_other_formulas": [{"formula": "CaPtSi", "space_group": "P2_13", "share_of_atoms": 0.6, "formation_energy_eV_per_atom": -1.071, "structure_is_from": "the Materials Project"}, {"formula": "CaSi", "space_group": "Cmcm", "share_of_atoms": 0.4, "formation_energy_eV_per_atom": -0.609, "structure_is_from": "the Materials Project"}], "energy_above_that_mixture_meV_per_atom": 100}, "notes_on_the_results": {"notes": ["Another structure of this formula, one from OQMD in space group C2/m too but with its atoms arranged differently, lies 66 meV per atom below the crystal. That structure has a formation energy of −0.853 eV per atom and 20.7 Å³ per atom, and is listed with 10 atoms in its primitive cell. On its own mesh of k-points, that structure's gap is zero in r²SCAN.", "No moments survive from a start with parallel spins."]}, "run_times": {"relaxation_and_ground_state": ["The learned potential PET-MAD, first guess at the structure, which DFT may not use (10 atoms): 10 s on 4 vCPUs (Intel Xeon).", "r²SCAN single point, 2 runs (10 atoms): 12 s (48 k-points, spin-polarised) and 19 s (180 k-points, light settings) on 4 vCPUs (Intel Xeon).", "r²SCAN single point, 2 runs (10 atoms): 14 s (480 k-points) and 21 s (180 k-points, spin-polarised, light settings) on 16 vCPUs (Intel Xeon).", "r²SCAN relaxation (10 atoms, 200 k-points, 6 steps): 18 s on 16 vCPUs (Intel Xeon).", "r²SCAN single point with band energies (10 atoms, 240 k-points, bands at 264 k-points): 8 s on 16 vCPUs (AMD EPYC).", "r²SCAN single point with density of states (10 atoms, 108 k-points, 864-point k-mesh for the density of states): 6 s on 16 vCPUs (AMD EPYC).", "r²SCAN+SOC single point with density of states (10 atoms, 108 k-points, 864-point k-mesh for the density of states): 20 s on 16 vCPUs (AMD EPYC).", "Together these used 26 vCPU-minutes."]}}